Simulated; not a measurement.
{"formula": "SrCuTiSe3", "space_group": "Cmcm", "property": "relaxed structure and formation energy", "method": {"name": "r²SCAN", "program": "dft", "known_error": "On compounds other than oxides and halides in our tests, it missed measured formation enthalpies by 0.06 eV per atom and volumes by 1.6% on average. Its competing phases and elements may have used any of our builds. Put on one zero, their energies agreed within 0.13 meV per atom in nine of ten, but about one magnetic run in fifty ended in another state."}, "notes": ["A learned potential took the relaxation's first steps, and DFT finished it. No distortion of lower symmetry was looked for, except any that an order of spins or orbitals brings, so the crystal may be unstable against one.", "The hull is built from a list of measured and predicted phases of these elements, in the same method. Most of those were relaxed by a learned potential and then loosely by DFT, which in a few left the potential's cell as it was.", "In our tests the cohesive energies of 22 transition metals missed by 0.4 eV per atom on average, and a compound carries its elements' errors in proportion.", "A label such as Se1 counts that element's sites, in the structure's order.", "Our list of phases has no other structure of this formula, so none was compared.", "r²SCAN can choose the wrong magnetic order, or give one to a crystal that really has none."], "caution": "Some of these results are doubtful; see the notes after them.", "structure": {"cell": {"a": 3.958, "b": 13.346, "c": 9.928}, "sites": [["Sr", "4c", 0, 0.2442, 0.25], ["Cu", "4c", 0, 0.529, 0.25], ["Ti", "4a", 0, 0, 0], ["Se", "4c", 0, 0.9252, 0.25], ["Se", "8f", 0, 0.3686, 0.5518]], "relaxed_in": "r²SCAN", "before_relaxation": {"source": "a calculated one from the Alexandria database", "space_group": "Cmcm", "cell": {"a": 3.941, "b": 13.463, "c": 9.967}, "sites": [["Sr", "4c", 0, 0.2424, 0.25], ["Cu", "4c", 0, 0.5291, 0.25], ["Ti", "4a", 0, 0, 0], ["Se", "4c", 0, 0.9237, 0.25], ["Se", "8f", 0, 0.3686, 0.5505]]}}, "values": {"formation_energy_eV_per_atom": -1.387, "energy_above_hull_meV_per_atom": 54, "cohesive_energy_eV_per_atom": 4.38, "band_gap_eV": 0.31, "gap_is_direct": false, "least_direct_gap_eV": 0.51, "density_g_per_cm3": 5.52, "volume_Å3_per_atom": 21.85, "magnetic_order": "ferromagnetic", "kind_of_order_is_decided_in_this_method": false, "net_moment_μB_per_formula_unit": 1.0, "dimensions_of_bonding": 3, "is_polar": false, "nearest_neighbours_Å": {"Cu–Se": 2.4, "Ti–Se": 2.68, "Sr–Se": 3.12}, "neighbours": {"Sr": "8 Se (2 at 3.12, 4 at 3.17 and 2 at 3.42 Å)", "Cu": "4 Se (2 at 2.40 and 2 at 2.42 Å) and 4 Ti at 3.20 Å [CuSe₄ tetrahedron]", "Ti": "6 Se (2 at 2.68 and 4 at 2.69 Å) and 4 Cu at 3.20 Å [TiSe₆ octahedron, angles 85 to 95°]", "Se1": "2 Cu at 2.42 Å (110° apart), 2 Ti at 2.68 Å and 2 Sr at 3.12 Å", "Se2": "1 Cu at 2.40 Å, 2 Ti at 2.69 Å and 3 Sr (2 at 3.17 and 1 at 3.42 Å)"}, "shortest_distances_of_other_pairs_Å": {"Sr–Cu": 3.49, "Sr–Sr": 3.96, "Cu–Cu": 3.96, "Ti–Ti": 3.96}, "lowest_mixture_of_other_formulas": [{"formula": "TiSe2", "space_group": "P-3m1", "share_of_atoms": 0.5, "formation_energy_eV_per_atom": -1.297, "structure_is_from": "the Materials Project"}, {"formula": "SrSe", "space_group": "Fm-3m", "share_of_atoms": 0.333, "formation_energy_eV_per_atom": -2.376, "structure_is_from": "the Materials Project"}, {"formula": "Cu", "share_of_atoms": 0.167}], "energy_above_that_mixture_meV_per_atom": 54}, "notes_on_the_results": {"notes": ["Another state ties with parallel spins, which are shown by convention.", "Through its 8 Se, Sr shares faces with 2 Sr, edges with 4 Sr, 3 Cu and 6 Ti, and corners with 4 Cu and 4 Ti. Through its 4 Se, Cu shares edges with 3 Sr and 4 Ti, and corners with 4 Sr and 2 Cu (Cu–Se–Cu 110°). Through its 6 Se, Ti shares edges with 6 Sr, 4 Cu and 2 Ti, and corners with 4 Sr and 2 Ti (Ti–Se–Ti 136°).", "The formation energy is relative to fcc Sr (ferromagnetic in r²SCAN, unlike the real metal; the moments lower that metal by about 8 meV per Sr atom), fcc Cu, ω-Ti (lower in r²SCAN than its usual form) and trigonal Se.", "The magnetic order is undecided, since the lowest states are too close to rank with confidence.", "The band gap is indirect, from a point near k = (0.22, 0, 0.5) to a point near k = (0.53, 0, 0). Both edges of the gap belong to the majority spin. The least direct gap within one spin lies at a point near k = (0.19, 0, 0). Here k is in the reciprocal axes of the conventional cell.", "Without a U, the gap in r²SCAN of a compound with moments on an open d shell can be several times too narrow."]}, "run_times": {"relaxation_and_ground_state": ["The learned potential PET-MAD, first guess at the structure, which DFT may not use (12 atoms): 21 s on 4 vCPUs (AMD EPYC).", "r²SCAN single point, 7 runs (12 atoms): from 18 s (81 k-points, light settings) to 37 s (80 k-points, spin-polarised, light settings) on 4 vCPUs (Intel Xeon), summing to 3.4 min.", "r²SCAN single point, 11 runs (spin-polarised): from 10 s (12 atoms, 192 k-points) to 44 s (48 atoms, 36 k-points, light settings) on 16 vCPUs, summing to 3.9 min.", "r²SCAN relaxation (12 atoms, 96 k-points, spin-polarised, 6 steps): 16 s on 16 vCPUs (Intel Xeon).", "r²SCAN single point with band energies, 2 runs (12 atoms, 160 k-points, spin-polarised): 12 s (bands at 37 k-points) and 17 s (bands at 101 k-points) on 16 vCPUs (AMD EPYC).", "Together these used 90 vCPU-minutes."]}}